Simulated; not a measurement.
{"formula": "Y2MnSbO7", "space_group": "Imma", "property": "relaxed structure and formation energy", "method": {"name": "r²SCAN+U (U = 1.7 eV on Mn)", "program": "dft", "known_error": "On oxides and halides with a U in our tests, it missed measured formation enthalpies by 0.03 eV per atom and volumes by 1% on average. Its competing phases and elements may have used one too. Put on one zero, their energies agreed within 0.13 meV per atom in nine of ten, but about one magnetic run in fifty ended in another state."}, "notes": ["A learned potential took the relaxation's first steps, and DFT finished it. No distortion of lower symmetry was looked for, except any that an order of spins or orbitals brings, so the crystal may be unstable against one.", "The values with spin–orbit coupling rest on a further run, with no atom moved and the spins started along c. All the others leave it out.", "The hull is built from a list of measured and predicted phases of these elements, in the same method. Most of those were relaxed by a learned potential and then loosely by DFT, which in a few left the potential's cell as it was.", "The energies of the metals with a U, and of O₂, F₂ and Cl₂, each have a shift that is fitted to measured formation enthalpies.", "A label such as Y1 counts that element's sites, in the structure's order.", "Our list of phases has no other structure of this formula, so none was compared.", "The relaxed crystal is itself among the listed phases, one from the Materials Project.", "In our tests on oxides, the gap in r²SCAN with a U missed measured ones by 0.5 eV on average, and was about as often too wide as too narrow.", "r²SCAN+U can choose the wrong magnetic order, or give one to a crystal that really has none."], "caution": "Some of these results are doubtful; see the notes after them.", "values": {"formation_energy_eV_per_atom": -2.875, "energy_above_hull_meV_per_atom": 8, "band_gap_eV": 0.4, "gap_is_direct": false, "least_direct_gap_eV": 0.42, "density_g_per_cm3": 5.79, "volume_Å3_per_atom": 12.17, "magnetic_order": "ferromagnetic", "kind_of_order_is_decided_in_this_method": false, "net_moment_μB_per_formula_unit": 4.0, "formation_energy_with_spin_orbit_eV_per_atom": -2.871, "band_gap_with_spin_orbit_eV": 0.4, "dimensions_of_bonding": 3, "is_polar": false, "nearest_neighbours_Å": {"Mn–O": 1.94, "Sb–O": 1.96, "Y–O": 2.19}, "neighbours": {"Y1": "8 O (2 at 2.24, 4 at 2.45 and 2 at 2.55 Å) [distorted YO₈ cube]", "Y2": "8 O (2 at 2.19, 4 at 2.47 and 2 at 2.51 Å, the nearest two 180° apart)", "Mn": "6 O (2 at 1.94 and 4 at 2.08 Å) [MnO₆ octahedron, angles 78 to 102°]", "Sb": "6 O (4 at 1.96 and 2 at 2.01 Å) [SbO₆ octahedron, angles 82 to 98°]", "O1": "4 Y (2 at 2.19 and 2 at 2.24 Å)", "O2": "2 Sb at 2.01 Å (134° apart) and 2 Y at 2.51 Å", "O3": "2 Mn at 1.94 Å (130° apart) and 2 Y at 2.55 Å", "O4": "1 Sb at 1.96 Å, 1 Mn at 2.08 Å (Sb–O–Mn 127°) and 2 Y at 2.45 and 2.47 Å"}, "shortest_distances_of_other_pairs_Å": {"Y–Y": 3.53, "Y–Sb": 3.53, "Mn–Mn": 3.53, "Y–Mn": 3.62, "Mn–Sb": 3.62, "Sb–Sb": 3.7}, "lowest_mixture_of_other_formulas": [{"formula": "Y3SbO7", "space_group": "Cmcm", "share_of_atoms": 0.333, "formation_energy_eV_per_atom": -3.341, "structure_is_from": "the Materials Project"}, {"formula": "Y3Mn2Sb3O14", "space_group": "R-3m", "share_of_atoms": 0.333, "formation_energy_eV_per_atom": -2.62, "structure_is_from": "the Materials Project"}, {"formula": "YMn2O5", "space_group": "Pbam", "share_of_atoms": 0.242, "formation_energy_eV_per_atom": -2.673, "structure_is_from": "the Materials Project"}, {"formula": "YSbO4", "space_group": "P-1", "share_of_atoms": 0.091, "formation_energy_eV_per_atom": -2.728, "structure_is_from": "the Materials Project"}], "energy_above_that_mixture_meV_per_atom": 8}, "structure": {"cell": {"a": 7.056, "b": 7.406, "c": 10.249}, "sites": [["Y", "4a", 0, 0, 0], ["Y", "4c", 0.25, 0.25, 0.25], ["Mn", "4d", 0.25, 0.25, 0.75], ["Sb", "4b", 0, 0, 0.5], ["O", "4e", 0, 0.25, 0.1228], ["O", "4e", 0, 0.25, 0.4236], ["O", "4e", 0, 0.25, 0.8296], ["O", "16j", 0.207, 0.0325, 0.6255]], "relaxed_in": "r²SCAN+U (U = 1.7 eV on Mn)", "before_relaxation": {"source": "a calculated one from the Materials Project", "space_group": "Imma", "cell": {"a": 7.145, "b": 7.492, "c": 10.365}, "sites": [["Y", "4a", 0, 0, 0], ["Y", "4c", 0.25, 0.25, 0.25], ["Mn", "4d", 0.25, 0.25, 0.75], ["Sb", "4b", 0, 0, 0.5], ["O", "4e", 0, 0.25, 0.1227], ["O", "4e", 0, 0.25, 0.4218], ["O", "4e", 0, 0.25, 0.8313], ["O", "16j", 0.208, 0.0321, 0.6254]]}}, "notes_on_the_results": {"notes": ["Another state ties with parallel spins, which are shown by convention.", "In a separate calculation of its elastic constants at 0 K, a strain lowered the structure's energy, so it came out mechanically unstable. These values are for it undistorted.", "Through its 8 O, Y1 shares edges with 6 Y, 4 Mn and 2 Sb. Through its 8 O, Y2 shares edges with 6 Y, 2 Mn and 4 Sb. Through its 6 O, Mn shares edges with 6 Y, and corners with 2 Mn (Mn–O–Mn 130°) and 4 Sb. Through its 6 O, Sb shares edges with 6 Y, and corners with 4 Mn and 2 Sb (Sb–O–Sb 134°).", "The formation energy is relative to hcp Y (ferromagnetic in r²SCAN, unlike the real metal; the moments lower that metal by about 40 meV per Y atom), Mn's fitted energy, rhombohedral Sb and O₂'s fitted energy.", "The magnetic order is undecided, since the lowest states are too close to rank with confidence.", "The gap depends on the order: in r²SCAN+U and on the same k-points, another state, with opposed spins and no net moment, has a gap that is 0.25 eV wider.", "Occupations of the d shells' natural orbitals, out of 1 for each spin, with U = 1.7 eV on Mn: Mn, majority 1.00 × 2, 0.99 × 2, 0.46 and minority 0.23, 0.15, 0.07, 0.06, 0.04.", "The electrons with a U may settle in several states, and this is the lowest that a search found in this cell.", "The band gap is indirect, from a point near k = (0, 0.28, 0) to Γ. At their nearest, the two edges' k-points lie 0.24 Å⁻¹ apart. Both edges of the gap belong to the majority spin. The least direct gap within one spin lies at Γ. Here k is in the reciprocal axes of the conventional cell."]}, "run_times": {"relaxation_and_ground_state": ["The learned potential PET-OMat, first guess at the structure, which DFT may not use (22 atoms): 9 s on 4 vCPUs (Intel Xeon).", "r²SCAN+U single point, 7 runs (22 atoms, spin-polarised): from 14 s (3×3×3 k-mesh, light settings) to 26 s (4×4×4 k-mesh, light settings) on 4 vCPUs (AMD EPYC), summing to 2.3 min.", "r²SCAN+U single point, 11 runs (spin-polarised): from 9 s (22 atoms, 48 k-points, light settings) to 45 s (44 atoms, 72 k-points) on 16 vCPUs (AMD EPYC), summing to 4.5 min.", "r²SCAN+U search for the lowest filling of the orbitals, 2 runs (22 atoms, 2×2×2 k-mesh, spin-polarised, light settings): 12 to 18 s each on 4 vCPUs (AMD EPYC).", "r²SCAN+U relaxation (22 atoms, 72 k-points, spin-polarised, 6 steps): 25 s on 16 vCPUs (AMD EPYC).", "r²SCAN+U single point with band energies, 3 runs (22 atoms, spin-polarised): from 13 s (48 k-points, bands at 16 k-points) to 33 s (144 k-points, bands at 97 k-points) on 16 vCPUs (AMD EPYC), summing to 64 s.", "r²SCAN+U+SOC single point with band energies (22 atoms, 48 k-points, bands at 16 k-points): 1.9 min on 16 vCPUs (AMD EPYC).", "Together these used 2.3 vCPU-hours."]}}